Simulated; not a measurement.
{"formula": "Na3NiSc2O6", "space_group": "C2/m", "property": "magnetic ordering temperature, exchange couplings and magnons", "method": {"name": "r²SCAN+U (U = 2.4 eV on Ni) fit to collinear orders' energies, with a classical Monte Carlo", "program": "The DFT code and UppASD 6.0.2", "known_error": "On oxides and fluorides with a U it was mostly too low, and came within a quarter of the measured ordering temperature for 7 of 9 in our first test but only 1 of 11 in a second, where it gave 0.1 to 2 times the measured one, and it was far too high for a ferromagnetic iodide."}, "notes": ["These values belong to the calculated collinear order, which may well not be the real one, and another order would have others.", "The couplings are from the energies of collinear orders, with the relaxed crystal held. 10 runs were made, in cells of up to 24 atoms. The k-meshes have 72 to 90 points.", "They are fitted to E = −Σ J e·e over pairs of unit vectors, so a positive J favours parallel spins. There are 5 couplings, out to 7.2 Å, which take in those of longer bonds. They have as many terms as there are energies, so nothing tests the fit.", "The model leaves out anisotropy, which can hold a collinear order against a small gain.", "The Curie–Weiss temperature is much rougher than an ordering temperature, and can have the wrong sign where couplings compete.", "A coupling's neighbours are the number of such pairs that an atom of its first site has, on average.", "With the same couplings, quantum spins S would have mean-field and Curie–Weiss temperatures (S + 1)/S times as large as these classical ones.", "With a U the couplings and magnons may still be too strong. Classical spins order too low, which can hide that in the temperature.", "The remaining notes are on the crystal's structure and ground state.", "In our tests on oxides, the gap in r²SCAN with a U missed measured ones by 0.5 eV on average, and was about as often too wide as too narrow.", "r²SCAN+U can choose the wrong magnetic order, or give one to a crystal that really has none."], "caution": "Some of these results are doubtful; see the notes after them.", "values": {"neel_temperature_K": null, "mean_field_temperature_K": null, "curie_weiss_temperature_K": -1.5, "model_keeps_the_order": false, "magnon_bandwidth_meV": null, "mean_spins_with_what_they_induce_μB": {"Ni": 1.0}, "chief_couplings": [{"pair": "Ni–Ni", "distance_Å": 5.3, "neighbours": 2, "spins": "opposed", "J_meV": -0.22}, {"pair": "Ni–Ni", "distance_Å": 5.36, "neighbours": 4, "spins": "half opposed", "J_meV": 0.04}, {"pair": "Ni–Ni", "distance_Å": 5.64, "neighbours": 2, "spins": "parallel", "J_meV": -0.04}, {"pair": "Ni–Ni", "distance_Å": 6.47, "neighbours": 2, "spins": "opposed", "J_meV": -0.13}, {"pair": "Ni–Ni", "distance_Å": 7.18, "neighbours": 4, "spins": "half opposed", "J_meV": 0.06}]}, "structure": {"cell": {"a": 5.297, "b": 9.313, "c": 5.638, "beta": 107.53}, "sites": [["Na", "2a", 0, 0, 0], ["Na", "4g", 0, 0.337, 0], ["Ni", "2d", 0, 0.5, 0.5], ["Sc", "4h", 0, 0.1698, 0.5], ["O", "4i", 0.2553, 0, 0.6932], ["O", "8j", 0.2353, 0.3357, 0.7096]], "relaxed_in": "r²SCAN+U (U = 2.4 eV on Ni)", "starting_structure": "a calculated one from the Alexandria database"}, "ground_state": {"method": "r²SCAN+U", "program": "dft", "energy_above_hull_meV_per_atom": 45, "magnetic_order": "antiferromagnetic", "kind_of_order_is_decided_in_this_method": false}, "notes_on_the_results": {"notes": ["All of one atom's couplings add up to: Ni +0.63 meV. In such a sum each counts as positive where it favours this order. In the model, parallel spins lie 0.51 meV per spin above this order, with the structure held.", "Cooled in UppASD, the model ends in a spiral or canted state, 0.05 meV per spin below this order. That gain is 14.2% of the cooled state's energy. In that state the Ni–Ni pairs at 6.47 Å that are opposed in this order have a mean cosine of −0.69, and the Ni–Ni pairs at 7.18 Å that are opposed in this order have a mean cosine of +0.72.", "In a classical Monte Carlo (UppASD) the cooled state orders at 1.7 K, against 2.8 K in mean field. Since that state isn't the collinear order that was calculated, neither of its temperatures is given as a value.", "The remaining notes are on the crystal's structure and ground state.", "The magnetic order is undecided, since the lowest states are too close to rank with confidence.", "The gap depends on the order: in r²SCAN+U and on the same k-points, another state, with a net moment of 1.0 μB per formula unit, has a gap that is 0.19 eV narrower."]}, "run_times": {"this_property": ["r²SCAN+U single point, 10 runs (24 atoms, spin-polarised): from 6 s (75 k-points) to 29 s (80 k-points) on 16 vCPUs, summing to 2.5 min.", "UppASD, classical Heisenberg Monte Carlo temperature scan with the model's ground state (2 spins and 14 couplings per cell, supercells of some thousands of spins): 34 s on 16 vCPUs (AMD EPYC).", "Together these used 49 vCPU-minutes."]}}